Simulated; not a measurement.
{"material": "Ir(001) on Ta₂B(101) (CuAl₂ structure)", "family": "metal films on ceramics with which they would react", "design": {"metal": "Ir(001)", "substrate": "Ta2B(101)"}, "interface": "Ir(001) on Ta₂B(101) (CuAl₂ structure)", "metal_structure": "fcc", "model": "A clean film on a clean face, at 0 K. It is strained to a common cell with at least six of its atoms to a layer, and never to a smaller one or a multiple of that, even where the two lattices match, so it usually meets the face at many different sites. The work of adhesion is the work to part them, or twice the metal's surface energy if that is less. The contact angle follows from it by the Young–Dupré equation.", "method": "r²SCAN+rVV10 with PAW at 450 eV, in the DFT code. The learned potential PET-MAD searched for the face's reconstruction and the film's placing, and DFT relaxed the lowest that it found, with the ceramic's lower half held and the film's outer layers rigid. There is no dipole correction. Each material's crystal and surface energy, and an insulator's band edges, were calculated once beforehand, and aren't among this design's timed runs.", "check_against_measurements": {"summary": "This method failed its check. On 45 pairs that would react, changes in the work of adhesion were 1.3 J/m² from those of liquid drops, mostly read at second hand, where 0.45 was allowed and predicting none gives 0.94. Under half of the large changes had the right sign. The drops' works were divided by 0.78, for temperature. A real drop lies on the products of its reaction, while this film lies on the unreacted crystal. The angle was not scored, and the height and any barrier are unchecked.", "properties": {}}, "work_of_adhesion_J_per_m2": 6.12, "work_to_part_J_per_m2": 6.12, "work_to_part_before_sides_relax_J_per_m2": 8.11, "work_to_part_by_PET_MAD_J_per_m2": 5.29, "given_back_as_sides_relax_J_per_m2": {"film": 1.7, "ceramic": 0.29}, "contact_angle_degrees": 44, "metal_surface_energy_J_per_m2": 3.55, "ceramic_surface_energy_mean_of_both_faces_J_per_m2": 3.65, "first_layer_above_highest_ceramic_atom_angstrom": 1.69, "first_layer_to_nearest_ceramic_atom": {"Ir–Ta": {"least_angstrom": 2.4, "mean_angstrom": 2.58, "film_atoms": 12, "film_atoms_near_the_least": 11, "near_means_within_angstrom": 0.35}, "Ir–B": {"least_angstrom": 2.13, "mean_angstrom": 2.88, "film_atoms": 12, "film_atoms_near_the_least": 5, "near_means_within_angstrom": 0.35}}, "in_the_top_angstrom_of_a_cell_of_the_bare_face": "2 Ta and 1 B", "area_angstrom2": 87.1, "film_principal_strains": [0.0041, -0.0164], "angle_as_laid_between_film_shortest_in_plane_bond_and_face_shortest_repeat_degrees": 8.2, "k_mesh": [4, 2, 1], "crystals": ["Ta₂B is indexed in I4/mcm, with a = 5.775 Å, c = 4.853 Å, as DFT relaxed it. It started from the Crystallography Open Database's entry 1511330, which PET-MAD relaxed first."], "structure_relaxed_by_PET_MAD": {"cell_angstrom": [[-5.989, 4.586, 0.0], [-7.022, -9.171, 0.0], [0.0, 0.0, 28.626]], "elements": ["Ta", "Ta", "Ta", "Ta", "B", "B", "B", "B", "Ta", "Ta", "Ta", "Ta", "Ta", "Ta", "Ta", "Ta", "B", "B", "B", "B", "Ta", "Ta", "Ta", "Ta", "Ta", "Ta", "Ta", "Ta", "B", "B", "B", "B", "Ta", "Ta", "Ta", "Ta", "Ta", "Ta", "Ta", "Ta", "B", "B", "B", "B", "Ta", "Ta", "Ta", "Ta", "Ta", "Ta", "Ta", "Ta", "B", "B", "B", "B", "Ta", "Ta", "Ta", "Ta", "Ta", "Ta", "Ta", "Ta", "B", "B", "B", "B", "Ta", "Ta", "Ta", "Ta", "Ir", "Ir", "Ir", "Ir", "Ir", "Ir", "Ir", "Ir", "Ir", "Ir", "Ir", "Ir", "Ir", "Ir", "Ir", "Ir", "Ir", "Ir", "Ir", "Ir", "Ir", "Ir", "Ir", "Ir", "Ir", "Ir", "Ir", "Ir", "Ir", "Ir", "Ir", "Ir", "Ir", "Ir", "Ir", "Ir", "Ir", "Ir", "Ir", "Ir", "Ir", "Ir", "Ir", "Ir", "Ir", "Ir", "Ir", "Ir"], "positions_angstrom": [[-5.522, -0.632, 5.5], [-0.772, -0.632, 5.5], [-9.033, -5.217, 5.5], [-4.283, -5.217, 5.5], [-7.966, -1.148, 5.976], [-3.216, -1.148, 5.976], [-11.476, -5.734, 5.976], [-6.726, -5.734, 5.976], [-6.701, -3.413, 6.018], [-7.94, 1.172, 6.018], [-3.19, 1.172, 6.018], [-11.451, -3.413, 6.018], [-4.326, -2.831, 7.234], [-5.566, 1.755, 7.234], [-7.837, -7.416, 7.234], [-9.077, -2.831, 7.234], [-8.941, -0.414, 7.446], [-4.191, -0.414, 7.446], [-12.452, -5.0, 7.446], [-7.702, -5.0, 7.446], [-6.634, -0.902, 7.908], [-1.884, -0.902, 7.908], [-10.145, -5.488, 7.908], [-5.395, -5.488, 7.908], [-6.764, -3.369, 9.08], [-8.003, 1.217, 9.08], [-3.253, 1.217, 9.08], [-11.514, -3.369, 9.08], [-4.427, -3.878, 9.565], [-5.666, 0.708, 9.565], [-7.938, -8.463, 9.565], [-9.177, -3.878, 9.565], [-4.372, -1.502, 9.727], [-5.612, 3.084, 9.727], [-7.883, -6.087, 9.727], [-9.122, -1.502, 9.727], [-6.781, -0.963, 10.999], [-2.032, -0.963, 10.985], [-10.282, -5.541, 11.015], [-5.538, -5.546, 11.043], [-5.45, -3.141, 11.111], [-6.686, 1.441, 11.085], [-1.93, 1.448, 11.093], [-10.192, -3.134, 11.101], [-7.89, -3.604, 11.659], [-3.141, -3.617, 11.645], [-4.372, 0.97, 11.628], [-6.646, -8.185, 11.646], [-4.531, -1.49, 12.816], [-5.774, 3.089, 12.757], [-8.051, -6.076, 12.833], [-9.288, -1.476, 12.855], [-6.986, -1.974, 13.381], [-2.229, -1.983, 13.343], [-3.457, 2.632, 13.347], [-5.745, -6.566, 13.414], [-5.641, -4.127, 13.48], [-6.851, 0.446, 13.379], [-2.081, 0.44, 13.373], [-10.344, -4.104, 13.422], [-8.018, -3.557, 15.037], [-3.268, -3.597, 14.877], [-4.514, 0.992, 14.805], [-6.731, -8.252, 14.941], [-7.96, -1.152, 14.774], [-3.229, -1.202, 14.785], [-4.478, 3.402, 14.698], [-6.806, -5.804, 14.782], [-5.638, -1.752, 15.304], [-6.805, 2.769, 15.245], [-9.239, -6.373, 15.37], [-10.454, -1.747, 15.409], [-7.052, 0.271, 16.267], [-9.782, 2.732, 17.226], [-9.602, 0.032, 17.341], [-9.266, -2.679, 17.47], [-12.662, 2.278, 17.482], [-12.265, -0.293, 16.651], [-11.991, -3.01, 17.359], [-11.6, -5.688, 16.856], [-14.882, -0.671, 17.492], [-15.221, -4.3, 16.091], [-7.183, 2.962, 17.648], [-10.458, 5.379, 17.427], [-5.749, 1.905, 19.395], [-8.782, 4.275, 19.228], [-8.442, 1.519, 19.311], [-8.121, -1.095, 19.275], [-11.459, 3.842, 19.273], [-11.096, 1.151, 19.228], [-10.81, -1.474, 19.279], [-10.488, -4.177, 19.262], [-13.727, 0.764, 19.375], [-13.445, -1.908, 19.274], [-13.108, -4.558, 19.282], [-16.134, -2.263, 19.215], [-6.942, 0.4, 21.209], [-9.937, 2.693, 21.209], [-9.61, 0.018, 21.209], [-9.283, -2.657, 21.209], [-12.604, 2.311, 21.209], [-12.277, -0.364, 21.209], [-11.95, -3.039, 21.209], [-11.623, -5.714, 21.209], [-14.945, -0.746, 21.209], [-14.618, -3.421, 21.209], [-7.269, 3.075, 21.209], [-10.264, 5.368, 21.209], [-5.772, 1.929, 23.126], [-8.766, 4.222, 23.126], [-8.439, 1.547, 23.126], [-8.112, -1.128, 23.126], [-11.434, 3.84, 23.126], [-11.107, 1.165, 23.126], [-10.78, -1.51, 23.126], [-10.453, -4.185, 23.126], [-13.775, 0.782, 23.126], [-13.448, -1.892, 23.126], [-13.12, -4.567, 23.126], [-16.115, -2.275, 23.126]]}, "structure_relaxed_by_DFT": {"cell_angstrom": [[-5.989, 4.586, 0.0], [-7.022, -9.171, 0.0], [0.0, 0.0, 28.626]], "elements": ["Ta", "Ta", "Ta", "Ta", "B", "B", "B", "B", "Ta", "Ta", "Ta", "Ta", "Ta", "Ta", "Ta", "Ta", "B", "B", "B", "B", "Ta", "Ta", "Ta", "Ta", "Ta", "Ta", "Ta", "Ta", "B", "B", "B", "B", "Ta", "Ta", "Ta", "Ta", "Ta", "Ta", "Ta", "Ta", "B", "B", "B", "B", "Ta", "Ta", "Ta", "Ta", "Ta", "Ta", "Ta", "Ta", "B", "B", "B", "B", "Ta", "Ta", "Ta", "Ta", "Ta", "Ta", "Ta", "Ta", "B", "B", "B", "B", "Ta", "Ta", "Ta", "Ta", "Ir", "Ir", "Ir", "Ir", "Ir", "Ir", "Ir", "Ir", "Ir", "Ir", "Ir", "Ir", "Ir", "Ir", "Ir", "Ir", "Ir", "Ir", "Ir", "Ir", "Ir", "Ir", "Ir", "Ir", "Ir", "Ir", "Ir", "Ir", "Ir", "Ir", "Ir", "Ir", "Ir", "Ir", "Ir", "Ir", "Ir", "Ir", "Ir", "Ir", "Ir", "Ir", "Ir", "Ir", "Ir", "Ir", "Ir", "Ir"], "positions_angstrom": [[-5.522, -0.632, 5.5], [-0.772, -0.632, 5.5], [-9.033, -5.217, 5.5], [-4.283, -5.217, 5.5], [-7.966, -1.148, 5.976], [-3.216, -1.148, 5.976], [-11.476, -5.734, 5.976], [-6.726, -5.734, 5.976], [-6.701, -3.413, 6.018], [-7.94, 1.172, 6.018], [-3.19, 1.172, 6.018], [-11.451, -3.413, 6.018], [-4.326, -2.831, 7.234], [-5.566, 1.755, 7.234], [-7.837, -7.416, 7.234], [-9.077, -2.831, 7.234], [-8.941, -0.414, 7.446], [-4.191, -0.414, 7.446], [-12.452, -5.0, 7.446], [-7.702, -5.0, 7.446], [-6.634, -0.902, 7.908], [-1.884, -0.902, 7.908], [-10.145, -5.488, 7.908], [-5.395, -5.488, 7.908], [-6.764, -3.369, 9.08], [-8.003, 1.217, 9.08], [-3.253, 1.217, 9.08], [-11.514, -3.369, 9.08], [-4.427, -3.878, 9.565], [-5.666, 0.708, 9.565], [-7.938, -8.463, 9.565], [-9.177, -3.878, 9.565], [-4.372, -1.502, 9.727], [-5.612, 3.084, 9.727], [-7.883, -6.087, 9.727], [-9.122, -1.502, 9.727], [-6.782, -0.945, 10.978], [-2.038, -0.95, 10.976], [-10.282, -5.52, 11.0], [-5.54, -5.517, 11.016], [-5.486, -3.112, 11.137], [-6.721, 1.463, 11.103], [-1.957, 1.473, 11.114], [-10.222, -3.103, 11.124], [-7.912, -3.615, 11.64], [-3.167, -3.618, 11.626], [-4.388, 0.964, 11.596], [-6.658, -8.188, 11.62], [-4.497, -1.478, 12.797], [-5.745, 3.094, 12.728], [-8.029, -6.085, 12.819], [-9.267, -1.475, 12.828], [-6.97, -1.998, 13.312], [-2.212, -2.0, 13.3], [-3.446, 2.606, 13.272], [-5.73, -6.591, 13.348], [-5.63, -4.138, 13.462], [-6.845, 0.436, 13.345], [-2.055, 0.422, 13.357], [-10.313, -4.128, 13.404], [-8.012, -3.579, 15.002], [-3.257, -3.604, 14.829], [-4.498, 0.986, 14.725], [-6.697, -8.256, 14.889], [-7.958, -1.138, 14.74], [-3.236, -1.196, 14.816], [-4.463, 3.404, 14.667], [-6.799, -5.805, 14.753], [-5.648, -1.733, 15.253], [-6.778, 2.76, 15.2], [-9.215, -6.404, 15.312], [-10.443, -1.757, 15.354], [-7.062, 0.276, 16.272], [-9.79, 2.668, 17.102], [-9.599, -0.01, 17.294], [-9.254, -2.71, 17.376], [-12.638, 2.25, 17.411], [-12.281, -0.328, 16.625], [-11.943, -3.046, 17.281], [-11.628, -5.726, 16.809], [-14.892, -0.706, 17.414], [-15.226, -4.302, 16.085], [-7.188, 2.93, 17.578], [-10.454, 5.334, 17.342], [-5.717, 1.872, 19.304], [-8.79, 4.236, 19.123], [-8.422, 1.473, 19.224], [-8.111, -1.15, 19.193], [-11.446, 3.809, 19.2], [-11.079, 1.12, 19.17], [-10.788, -1.514, 19.201], [-10.463, -4.203, 19.19], [-13.709, 0.715, 19.271], [-13.431, -1.956, 19.179], [-13.091, -4.59, 19.199], [-16.115, -2.302, 19.145], [-6.924, 0.362, 21.12], [-9.918, 2.655, 21.12], [-9.591, -0.02, 21.12], [-9.264, -2.695, 21.12], [-12.586, 2.273, 21.12], [-12.259, -0.402, 21.12], [-11.932, -3.077, 21.12], [-11.605, -5.752, 21.12], [-14.926, -0.784, 21.12], [-14.599, -3.459, 21.12], [-7.251, 3.037, 21.12], [-10.245, 5.33, 21.12], [-5.753, 1.891, 23.037], [-8.748, 4.184, 23.037], [-8.421, 1.509, 23.037], [-8.094, -1.166, 23.037], [-11.416, 3.801, 23.037], [-11.089, 1.126, 23.037], [-10.762, -1.548, 23.037], [-10.434, -4.223, 23.037], [-13.756, 0.744, 23.037], [-13.429, -1.93, 23.037], [-13.102, -4.606, 23.037], [-16.097, -2.313, 23.037]]}, "notes_on_the_results": {"warnings": ["In every placing that PET-MAD tried, some atom left its layer, so this interface is not abrupt.", "By PET-MAD's energies of known phases, these two would react, by 0.48 eV an atom. This is their contact before any new phase has grown."]}, "run_times": ["search of a film's placings with PET-MAD (120 atoms): 129 s on 16 vCPUs (Intel Xeon).", "r²SCAN+rVV10 relaxation of a slab, 6 runs (48 to 120 atoms): 72 to 900 s each on 16 vCPUs (AMD EPYC, Intel Xeon)."]}